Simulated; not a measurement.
{"formula": "HfZr2", "space_group": "P-62m", "property": "optical response and colour of a metal", "method": {"name": "r²SCAN", "program": "dft", "known_error": "In our tests on 21 metals, its reflectance near 633 nm missed the measured one by 4 percentage points in the median, but by 19 to 28 in copper, TiN and AuAl₂, and in an earlier test by 38 in VN."}, "notes": ["The spectrum is that of independent particles, without local fields or spin–orbit coupling. The free electrons' damping isn't calculated, but taken as 0.1 eV. The transitions between bands are smeared by 0.1 eV, and their lifetimes, which would smooth peaks and dips, are left out.", "A reflectance is a flat surface's at normal incidence, and the colour is that of its mirror reflection in daylight. They and ε are means over polarisations. The film is free-standing and has that mean ε, and the sunlight is AM1.5G. The sphere is far smaller than the wavelength, and a value for a range is a mean over photon energy. The dip is the lowest clear local minimum from 390 to 750 nm, and its place is only rough.", "The lowest plasmon is taken as the first energy at which ε₁ rises through zero with an ε₂ under 2, or under 5 if that zero is sharp. The strongest peak of energy loss can lie far higher. Over 8 eV ε₁ often grazes zero, so the plasmon can be many eV wide, and another zero could have counted. Its energy hasn't been tested against measurement."], "structure": {"cell": {"a": 5.596, "c": 5.113}, "sites": [["Hf", "2c", "1/3", "2/3", 0], ["Zr", "1a", 0, 0, 0], ["Zr", "3g", 0.3368, 0, 0.5]], "relaxed_in": "r²SCAN", "starting_structure": "a calculated one from the Open Quantum Materials Database"}, "values": {"unscreened_plasma_energy_of_free_electrons_eV": 3.74, "polarisation_of_plasmon_and_onset": "none, as they are those of the mean ε", "lowest_plasmon_eV": 9.69, "interband_onset_eV": null, "reflectance_percent": {"450 nm": 60, "550 nm": 63, "633 nm": 61, "650 nm": 61}, "permittivity_at_633_nm": {"ε1": -1.6, "ε2": 29}, "dip_in_reflectance": {"wavelength_nm": 720, "reflectance_percent": 58}, "interband_ε2": {"0.5 eV": 30, "0.75 eV": 51, "1 eV": 43, "1.25 eV": 33, "1.5 eV": 35, "2 eV": 28, "3 eV": 18, "5 eV": 7.7}, "plasmonic_quality_−ε1/ε2_at_633_nm": 0.05, "colour_CIELAB": {"L*": 83, "a*": -2, "b*": 2, "C*": 3}, "sunlight_absorbed_by_an_opaque_piece_percent": 39, "daylight_through_a_10_nm_film_percent": 15, "width_of_hyperbolic_range_eV": 0.0, "absorption_of_a_small_sphere_in_water_um2_per_um3": {"400 to 700 nm": 11, "700 to 1350 nm": 3.9}, "mean_interband_ε2_from_800_to_2500_nm": 40}, "ground_state": {"method": "r²SCAN", "program": "dft", "energy_above_hull_meV_per_atom": 41, "magnetic_order": "none"}, "notes_on_the_results": {"notes": ["The free electrons' plasma energy is 3.74 eV (3.7 across c and 3.8 along c). The mean ε₁ first rises through zero at 0.53 eV, but with an ε₂ of 41 that is too damped to count as a plasmon. The lowest zero that is sharp, or has little loss, is the plasmon at 9.69 eV. By axis, the lowest plasmons are: 7.98 eV (a zero at 0.60 eV is too damped) across c and none under 8 eV (a zero at 0.43 eV is too damped) along c.", "Up to 8 eV, the mean ε₂ of the transitions between bands has a local peak of 53 at 0.8 eV. It is already over 1 at 0.3 eV, the lowest energy that is looked at, so no onset is given. A clear window, in which it stays under 1 just above the plasmon, is looked for only where the plasmon lies under 5 eV.", "At 633 nm, by axis, ε is 7.2 + 26i across c and −19 + 34i along c. Depending on the polarisation, it reflects 55% across c and 73% along c, a contrast of 18 points.", "The absorption of a small sphere of it in water has no strong, clear peak between 0.5 and 5 eV, but rises to 68 μm² per μm³ by 5 eV. The sphere's plasmon needs ε₁ near −3.5 and a small ε₂.", "From 1.69 eV to 2.32 eV, ε₁ is negative for one polarisation and positive for another, and that is the widest of several such stretches. But to count as hyperbolic it has to be larger in size than ε₂ in both, and no such range is 0.05 eV wide. Within that stretch it comes nearest at 1.84 eV, where ε is 7.6 + 25i across c and −17 + 47i along c.", "The remaining notes are on the crystal's structure and ground state.", "The crystal lies 41 meV per atom above another structure of this formula, one from OQMD in space group P6/mmm."]}, "run_times": {"this_property": ["r²SCAN single point with independent-particle optics (6 atoms, 576 k-points, 123 bands, k·p interpolation between the k-points): 68 s on 4 vCPUs (AMD EPYC)."]}}